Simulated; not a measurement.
{"formula": "HfBe5", "space_group": "P6/mmm", "property": "optical response and colour of a metal", "method": {"name": "r²SCAN", "program": "dft", "known_error": "In our tests on 21 metals, its reflectance near 633 nm missed the measured one by 4 percentage points in the median, but by 19 to 28 in copper, TiN and AuAl₂, and in an earlier test by 38 in VN."}, "notes": ["The spectrum is that of independent particles, without local fields or spin–orbit coupling. The free electrons' damping isn't calculated, but taken as 0.1 eV. The transitions between bands are smeared by 0.1 eV, and their lifetimes, which would smooth peaks and dips, are left out.", "A reflectance is a flat surface's at normal incidence, and the colour is that of its mirror reflection in daylight. They and ε are means over polarisations. The film is free-standing and has that mean ε, and the sunlight is AM1.5G. The sphere is far smaller than the wavelength, and a value for a range is a mean over photon energy. The dip is the lowest clear local minimum from 390 to 750 nm, and its place is only rough.", "The lowest plasmon is taken as the first energy at which ε₁ rises through zero with an ε₂ under 2, or under 5 if that zero is sharp. The strongest peak of energy loss can lie far higher. Over 8 eV ε₁ often grazes zero, so the plasmon can be many eV wide, and another zero could have counted. Its energy hasn't been tested against measurement."], "structure": {"cell": {"a": 4.52, "c": 3.432}, "sites": [["Hf", "1a", 0, 0, 0], ["Be", "2c", "1/3", "2/3", 0], ["Be", "3g", 0.5, 0, 0.5]], "relaxed_in": "r²SCAN", "starting_structure": "a calculated one from the Materials Project"}, "values": {"unscreened_plasma_energy_of_free_electrons_eV": 3.85, "polarisation_of_plasmon_and_onset": "none, as they are those of the mean ε", "lowest_plasmon_eV": 18.7, "interband_onset_eV": null, "reflectance_percent": {"450 nm": 46, "550 nm": 50, "633 nm": 51, "650 nm": 51}, "permittivity_at_633_nm": {"ε1": 4.1, "ε2": 19}, "dip_in_reflectance": {"wavelength_nm": 440, "reflectance_percent": 46}, "interband_ε2": {"0.5 eV": 43, "0.75 eV": 32, "1 eV": 26, "1.25 eV": 22, "1.5 eV": 20, "2 eV": 19, "3 eV": 15, "5 eV": 8.1}, "colour_CIELAB": {"L*": 76, "a*": 1, "b*": 4, "C*": 4}, "sunlight_absorbed_by_an_opaque_piece_percent": 47, "daylight_through_a_10_nm_film_percent": 25, "width_of_hyperbolic_range_eV": 0.0, "absorption_of_a_small_sphere_in_water_um2_per_um3": {"400 to 700 nm": 14, "700 to 1350 nm": 5.9}, "mean_interband_ε2_from_800_to_2500_nm": 27}, "ground_state": {"method": "r²SCAN", "program": "dft", "energy_above_hull_meV_per_atom": 0, "magnetic_order": "none"}, "notes_on_the_results": {"notes": ["The free electrons' plasma energy is 3.85 eV (3.8 across c and 3.9 along c). The mean ε₁ first rises through zero at 1.06 eV, but with an ε₂ of 26 that is too damped to count as a plasmon. The lowest zero that is sharp, or has little loss, is the plasmon at 18.70 eV.", "Up to 8 eV, the mean ε₂ of the transitions between bands has a local peak of 8.8 at 5.9 eV. It is already over 1 at 0.3 eV, the lowest energy that is looked at, so no onset is given. A clear window, in which it stays under 1 just above the plasmon, is looked for only where the plasmon lies under 5 eV.", "At 633 nm, by axis, ε is 8.0 + 19i across c and −3.7 + 21i along c. Depending on the polarisation, it reflects 48% across c and 58% along c, a contrast of 10 points.", "The absorption of a small sphere of it in water has no strong, clear peak between 0.5 and 5 eV, but rises to 64 μm² per μm³ by 5 eV. The sphere's plasmon needs ε₁ near −3.5 and a small ε₂.", "From 3.22 eV to 3.94 eV, ε₁ is negative for one polarisation and positive for another, and that is the widest of several such stretches. But to count as hyperbolic it has to be larger in size than ε₂ in both, and no such range is 0.05 eV wide. Within that stretch it comes nearest at 3.75 eV, where ε is 2.3 + 15i across c and −1.9 + 13i along c."]}, "run_times": {"this_property": ["r²SCAN single point with independent-particle optics (6 atoms, 1,300 k-points, 27 empty bands): 5.0 min on 4 vCPUs (AMD EPYC)."]}}